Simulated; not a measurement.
{"material": "amorphous Si₈₁Al₁₉ oxynitride with 70% N", "family": "silicate glasses and oxynitrides", "design": {"base": "Si", "second": "Al", "second_percent": 19, "third": null, "third_percent": 0, "fourth": null, "fourth_percent": 0, "nitrogen": 70}, "nominal_atomic_percent": {"Al": 7.88, "N": 40.97, "O": 17.56, "Si": 33.59}, "method": "One cell of this glass, which learned potentials quenched from the melt and DFT then relaxed. One cell's values scatter about the glass's. Springs kept the hot anions from pairing. So fast a quench leaves more disorder than a real glass has, and the composition may really crystallise or unmix. VASP then calculated the cells in r²SCAN+rVV10 at one k-point, without spin. A cell counts as relaxed if no force is over 0.15 eV/Å. A learned potential proposes how the ions follow a strain or a field, and directions in which it slides are pinned. That can leave one cell's modulus a fifth too high. The moduli are Voigt's averages, an upper bound. Neighbours are counted within 1.32 times the cation's usual distance to its three nearest anions, and their means are over the cations. The mean bond length averages each kind of bond's median. The formation energy is from the elements' crystals and molecules, whose runs had their own cutoff and k-meshes, with no correction. The electrons' responses are plain r²SCAN's. The spectrum is of independent electrons on a finer mesh, with the empty bands raised by HSE06's shift. Tauc's line is fitted where α is 30,000 to 200,000 per cm, and no gap is given where it ends well below the cells' lowest transitions. The index is at 633 nm, from ε∞ in a finite field, with that spectrum's dispersion.", "check_against_measurements": {"summary": "Against measurements on dense films and bulk glasses of oxides and oxynitrides, this method's mean error, and its root-mean-square error in a change, were: density 1% low and 5% (45 cases); Young's modulus 18% low and 21% (29 cases); index 1% high and 3% (34 cases); dielectric constant κ 3% low and 37% (76 cases); Tauc gap 13% low and 23% (31 cases, and 1 with no value). Over amorphous materials of all sorts, they were 1% high and 2% for 50 bond lengths, and 1% high and 13% for 53 coordination numbers. No formation energy or thermal conductivity was compared.", "properties": {"density": {"bar": "met", "least_change_taken_as_resolved": "12%"}, "Young's modulus": {"bar": "missed, with an error in a change of 21% (23% among films), against a bar of 11% and 64% for predicting no change", "least_change_taken_as_resolved": "26%"}, "refractive index": {"bar": "missed, with an error in a change of 4.1% among films, against a bar of 3.5% and 19% for predicting no change", "least_change_taken_as_resolved": "7%"}, "dielectric constant κ": {"bar": "missed, with an error in a change of 37% (45% among films), against a bar of 15% and 90% for predicting no change", "least_change_taken_as_resolved": "45%"}, "Tauc gap": {"bar": "missed, with an error in a change of 23%, against a bar of 9% and 39% for predicting no change", "least_change_taken_as_resolved": "26%"}, "mean bond length": {"bar": "missed, with an error in a change of 2.7% among films, against a bar of 2% and 22% for predicting no change", "least_change_taken_as_resolved": "4%"}, "mean coordination number": {"bar": "missed, with an error in a change of 13% (15% among films), against a bar of 10% and 69% for predicting no change", "least_change_taken_as_resolved": "17%"}}}, "atoms_in_the_cell": {"Al": 7, "N": 41, "O": 17, "Si": 34}, "density_g_per_cm3": 2.912, "youngs_modulus_gpa": 203.248, "mean_coordination": 4.049, "mean_bond_length_angstrom": 1.742, "formation_energy_ev_per_atom": -1.615, "bulk_modulus_gpa": 140.615, "shear_modulus_gpa": 80.712, "failures": [], "structure_from_the_learned_potential": {"cubic_cell_side_angstrom": 10.437, "positions_angstrom": {"Al": [[1.117, 9.623, 1.04], [0.622, 6.342, 0.838], [3.751, 3.207, 1.084], [8.638, 6.693, 7.65], [3.035, 1.001, 6.734], [10.284, 5.707, 3.671], [0.42, 7.562, 6.367]], "N": [[7.875, 3.584, 2.763], [3.046, 8.428, 3.918], [3.687, 0.828, 3.629], [9.13, 7.022, 3.173], [1.089, 7.934, 1.894], [3.989, 9.837, 6.09], [0.851, 7.113, 4.626], [5.421, 9.646, 2.129], [4.003, 7.618, 0.995], [0.457, 3.285, 6.685], [8.242, 2.496, 7.949], [9.711, 0.601, 6.473], [8.432, 5.058, 6.964], [10.134, 9.691, 3.845], [3.63, 8.103, 8.576], [3.149, 2.589, 5.756], [5.898, 8.674, 7.115], [3.296, 1.172, 8.569], [1.842, 6.768, 9.672], [6.41, 0.256, 4.675], [7.714, 2.933, 5.408], [6.953, 7.345, 1.348], [2.832, 4.594, 7.812], [9.153, 8.144, 6.637], [1.52, 9.748, 9.744], [4.212, 1.437, 0.866], [4.867, 5.783, 9.513], [5.978, 1.254, 6.812], [7.598, 7.272, 8.991], [1.727, 0.278, 5.465], [0.365, 1.696, 8.834], [5.773, 4.142, 7.271], [4.686, 3.381, 9.711], [9.511, 2.854, 0.676], [0.704, 5.112, 2.249], [9.818, 1.712, 3.868], [0.368, 5.967, 7.32], [5.28, 4.162, 1.729], [7.827, 10.07, 8.258], [5.407, 2.967, 4.165], [7.38, 4.849, 0.16]], "O": [[2.831, 4.715, 0.904], [6.939, 8.333, 3.839], [5.854, 8.985, 9.949], [1.77, 2.109, 0.262], [3.578, 7.066, 6.048], [2.928, 3.362, 2.982], [1.382, 8.596, 7.335], [9.718, 4.454, 4.73], [2.201, 5.068, 5.191], [3.046, 6.176, 3.146], [0.668, 4.405, 9.588], [10.265, 0.236, 1.376], [7.897, 0.139, 2.462], [9.461, 6.552, 0.249], [6.622, 5.706, 3.6], [2.768, 9.76, 1.752], [6.134, 1.179, 9.434]], "Si": [[2.322, 4.833, 2.425], [2.866, 8.059, 2.267], [3.74, 2.483, 4.162], [8.982, 9.688, 7.119], [2.636, 6.767, 4.698], [9.465, 0.428, 2.733], [6.762, 8.696, 8.636], [7.346, 3.773, 6.981], [4.543, 4.458, 8.32], [3.697, 6.934, 9.877], [0.028, 8.097, 3.385], [0.366, 2.862, 10.131], [9.976, 4.688, 6.463], [6.69, 9.828, 3.257], [6.36, 1.931, 5.21], [4.601, 1.655, 9.655], [8.822, 3.085, 4.139], [1.812, 0.976, 9.408], [5.597, 8.371, 0.999], [8.31, 3.767, 1.125], [0.149, 0.506, 4.97], [3.014, 9.98, 4.619], [5.647, 4.62, 0.158], [7.098, 1.234, 8.146], [1.481, 5.393, 8.571], [5.715, 10.119, 6.151], [7.867, 6.555, 0.075], [4.1, 0.3, 2.043], [7.435, 7.021, 3.018], [4.196, 8.269, 6.985], [9.89, 2.045, 7.475], [6.216, 4.152, 3.124], [2.239, 3.879, 6.327], [1.968, 8.429, 8.81]]}}, "structure_relaxed_by_dft": {"cubic_cell_side_angstrom": 10.43, "positions_angstrom": {"Al": [[1.111, 9.611, 1.038], [0.626, 6.321, 0.839], [3.727, 3.204, 1.07], [8.657, 6.687, 7.646], [3.033, 0.995, 6.725], [10.274, 5.701, 3.675], [0.417, 7.563, 6.361]], "N": [[7.86, 3.582, 2.763], [3.041, 8.413, 3.914], [3.675, 0.826, 3.626], [9.119, 7.017, 3.186], [1.09, 7.924, 1.891], [3.989, 9.822, 6.087], [0.85, 7.109, 4.622], [5.415, 9.637, 2.125], [4.002, 7.612, 0.991], [0.465, 3.287, 6.682], [8.235, 2.503, 7.945], [9.699, 0.61, 6.462], [8.423, 5.058, 6.959], [10.138, 9.695, 3.835], [3.627, 8.094, 8.562], [3.15, 2.588, 5.757], [5.903, 8.661, 7.111], [3.299, 1.16, 8.559], [1.837, 6.771, 9.672], [6.389, 0.262, 4.669], [7.709, 2.931, 5.41], [6.955, 7.341, 1.346], [2.821, 4.6, 7.811], [9.145, 8.142, 6.624], [1.518, 9.745, 9.734], [4.209, 1.438, 0.864], [4.862, 5.775, 9.502], [5.99, 1.245, 6.819], [7.615, 7.267, 8.984], [1.726, 0.279, 5.469], [0.363, 1.697, 8.834], [5.757, 4.13, 7.252], [4.677, 3.373, 9.693], [9.507, 2.842, 0.694], [0.696, 5.096, 2.255], [9.817, 1.725, 3.863], [0.35, 5.972, 7.335], [5.271, 4.147, 1.72], [7.832, 10.064, 8.261], [5.403, 2.961, 4.158], [7.376, 4.839, 0.153]], "O": [[2.822, 4.721, 0.902], [6.929, 8.333, 3.839], [5.843, 8.964, 9.929], [1.784, 2.133, 0.258], [3.596, 7.056, 6.034], [2.927, 3.355, 2.979], [1.384, 8.592, 7.325], [9.709, 4.45, 4.734], [2.192, 5.07, 5.189], [3.053, 6.16, 3.146], [0.664, 4.406, 9.593], [10.268, 0.246, 1.37], [7.895, 0.145, 2.463], [9.458, 6.53, 0.263], [6.607, 5.705, 3.599], [2.761, 9.754, 1.75], [6.138, 1.18, 9.445]], "Si": [[2.314, 4.824, 2.427], [2.866, 8.053, 2.259], [3.739, 2.477, 4.162], [8.977, 9.687, 7.107], [2.635, 6.76, 4.696], [9.464, 0.447, 2.725], [6.773, 8.686, 8.628], [7.338, 3.777, 6.978], [4.534, 4.459, 8.306], [3.702, 6.932, 9.867], [0.023, 8.095, 3.382], [0.362, 2.863, 10.132], [9.969, 4.683, 6.467], [6.682, 9.829, 3.252], [6.357, 1.932, 5.212], [4.599, 1.647, 9.649], [8.807, 3.089, 4.139], [1.815, 0.98, 9.403], [5.595, 8.362, 0.995], [8.3, 3.759, 1.124], [0.152, 0.517, 4.964], [3.007, 9.968, 4.612], [5.642, 4.609, 0.151], [7.103, 1.234, 8.159], [1.473, 5.397, 8.572], [5.716, 10.11, 6.153], [7.865, 6.544, 0.072], [4.094, 0.3, 2.041], [7.427, 7.02, 3.019], [4.204, 8.256, 6.978], [9.881, 2.049, 7.474], [6.202, 4.153, 3.117], [2.236, 3.877, 6.325], [1.971, 8.431, 8.8]]}}, "run_times": ["melt and quench on the learned potential PET-MAD-S 1.6 (with VASP's single points, to correct its pressure), 6 runs (99 to 101 atoms): 2,594 to 6,367 s each on 4 vCPUs (AMD EPYC, Intel Xeon).", "r²SCAN+rVV10 relaxation in VASP, 6 runs (99 to 101 atoms): 136 to 320 s each on 16 vCPUs (AMD EPYC, Intel Xeon).", "r²SCAN response to a field in VASP, 4 runs (99 to 101 atoms): 348 to 552 s each on 16 vCPUs (Intel Xeon).", "r²SCAN+rVV10 force constants in VASP, 4 runs (99 to 101 atoms): 296 to 476 s each on 16 vCPUs (AMD EPYC, Intel Xeon).", "r²SCAN+rVV10 elastic constants in VASP, 6 runs (99 to 101 atoms): 461 to 854 s each on 16 vCPUs (AMD EPYC, Intel Xeon).", "HSE06 levels in VASP, 4 runs (99 to 101 atoms): 78 to 122 s each on 16 vCPUs (Intel Xeon).", "r²SCAN optical spectrum in VASP, 4 runs (99 to 101 atoms): 352 to 514 s each on 16 vCPUs (Intel Xeon)."]}